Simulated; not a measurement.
{"formula": "Li4CoO4", "space_group": "P-1", "property": "refractive index and optical absorption", "method": {"name": "r²SCAN+U by independent particles, moved to HSE06's gap, without excitons, local fields, phonons or spin–orbit coupling", "program": "dft", "known_error": "We have no test on magnets, and in our tests on 54 other crystals with direct gaps over 1.2 eV, it missed the refractive index measured below the gap by 3% on average."}, "notes": ["In a magnet one shift for all transitions is crude, and those within an ion's own shell, which colour many such crystals, are missing.", "The onsets share the error of HSE06's gap. In our tests on 44 magnetic insulators of 3d metals, HSE06 missed the measured gap, mostly an edge of absorption, by 0.7 eV on average, and was usually too wide.", "The remaining notes are on the crystal's structure and ground state.", "In our tests on oxides, the gap in r²SCAN with a U missed measured ones by 0.5 eV on average, and was about as often too wide as too narrow.", "r²SCAN+U can choose the wrong magnetic order, or give one to a crystal that really has none."], "structure": {"cell": {"a": 5.106, "b": 5.131, "c": 7.628, "alpha": 70.86, "beta": 82.96, "gamma": 68.38}, "sites": [["Li", "2i", 0.2203, 0.1104, 0.2067], ["Li", "2i", 0.2368, 0.9875, 0.5657], ["Li", "2i", 0.2451, 0.5785, 0.4144], ["Li", "2i", 0.2569, 0.7419, 0.9958], ["Co", "2i", 0.2208, 0.3375, 0.7697], ["O", "2i", 0.0033, 0.1178, 0.8064], ["O", "2i", 0.0171, 0.6937, 0.6227], ["O", "2i", 0.3394, 0.3428, 0.9764], ["O", "2i", 0.4926, 0.1991, 0.6129]], "relaxed_in": "r²SCAN+U (U = 2.3 eV on Co)", "starting_structure": "a calculated one from the Open Quantum Materials Database"}, "values": {"refractive_index_at_long_wavelengths": 1.96, "electronic_permittivity": 3.85, "refractive_index_at_589_nm": 2.08, "refractive_index_at_589_nm_by_polarisation": {"at 38° from a": 2.04, "at 32° from b": 2.07, "at 23° from c": 2.14}, "birefringence_at_long_wavelengths": 0.094, "birefringence_at_589_nm": 0.106, "abbe_number": 8.9, "onset_of_direct_absorption_at_1_per_μm_eV": 3.09, "onset_above_band_gap_eV": 0.07, "onset_of_direct_absorption_at_10_per_μm_eV": 3.29, "direct_absorption_at_589_nm_per_μm": 0, "efficiency_of_an_ideal_solar_cell_0.5_μm_thick_by_direct_absorption_percent": 3.5}, "ground_state": {"method": "r²SCAN+U", "program": "dft", "energy_above_hull_meV_per_atom": 54, "magnetic_order": "antiferromagnetic", "kind_of_order_is_decided_in_this_method": false}, "notes_on_the_results": {"notes": ["Every transition is moved up by 1.26 eV, which makes the least direct gap 3.07 eV, as in HSE06. The band gap in HSE06 is 3.02 eV, and without phonons nothing is absorbed between the two.", "The transition across r²SCAN+U's least direct gap is forbidden or nearly so: its Kane energy 2|p|²/m is under 0.01 eV. No transition at that point up to 3.0 eV higher has a mean Kane energy of 1 eV.", "The polarisations' onsets lie close together: their spread, from where one reaches 1 per μm to where all do, is 0.07 eV.", "Up to 10 eV, the mean ε₂, smoothed by 0.1 eV, has peaks of 4.1 at 4.0 eV, 3.9 at 4.6 eV, 2.9 at 5.3 eV and 3.6 at 7.3 eV.", "Sunlight (AM1.5G) offers 1.8 mA/cm² above the band gap of 3.02 eV, of which a film 500 nm thick on a mirror, with no reflection at its front, absorbs 1.4. With only the radiative loss of a perfect absorber with that gap, a film's efficiency would be 3.5%."]}, "run_times": {"this_property": ["HSE06 single point with band energies (36 atoms, 24 k-points, bands at 4 k-points, spin-polarised): 86 s on 16 vCPUs (Intel Xeon).", "r²SCAN+U single point with independent-particle optics (36 atoms, 128 k-points, 64-point k-mesh for the optics, 213 bands, k·p interpolation between the k-points, spin-polarised): 2.7 min on 16 vCPUs (Intel Xeon).", "r²SCAN+U single point with independent-particle optics (36 atoms, 128 k-points, 1 k-point for the optics, 67 empty bands, spin-polarised): 93 s on 16 vCPUs (Intel Xeon).", "Together these used 91 vCPU-minutes."]}}